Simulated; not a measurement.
{"formula": "PbTiO3", "space_group": "C2/c", "property": "point defect", "of": {"defect": "Tl on Pb's site"}, "method": {"name": "HSE06 supercell at one k-point, with the atoms held where r²SCAN left them after a search in PBEsol, and corrected for its size", "program": "VASP 6.6.1, with our DFT code for the band gap and the permittivities, and pydefect 0.10.1 for the correction"}, "notes": ["Charges from +1 to −1 were calculated, in a supercell of 60 atoms whose images lie 9.5 Å apart. There, at one mean-value k-point, away from Γ, VASP relaxed eight defect structures with PBEsol, and then, with r²SCAN, the best at each charge that the defect held. A relaxation stops, often at its first step in the second functional, once it is predicted to gain under 4 meV more in the first or 8 meV in the second, and that gain is counted. One that runs out of steps may have up to 50 meV left. The size correction (after Kumagai and Oba) uses a static permittivity of 22 to 56 by axis.", "Spin–orbit coupling is left out, and could move a level in the 6p shell of Tl by half an eV or more, though hardly one in its 6s shell.", "Only the nearest neighbours are listed, so longer bonds may be left out.", "In such a compound of Pb and Ti, HSE06's gap may be too wide as well as too narrow, and the levels' depths err with it.", "The remaining notes are on the crystal's structure and ground state.", "In a wide-gap oxide of Ti, V, Nb, Ta, Mo or W, the gap in r²SCAN is typically 0 to 15% below the measured edge of absorption, by our tests."], "caution": "The crystal's structure or ground state is in some doubt; see the notes after the results.", "values": {"host_band_gap_eV": 3.85, "stable_charges": [1, -1], "transition_levels": [{"charges": "+1/-1", "above_valence_band_eV": 1.0, "below_conduction_band_eV": 2.86}]}, "structure": {"cell": {"a": 10.282, "b": 11.968, "c": 5.163, "beta": 88.39}, "sites": [["Pb", "8f", 0.1973, 0.1523, 0.2499], ["Ti", "4e", 0, 0.4304, 0.25], ["Ti", "4e", 0, 0.6977, 0.25], ["O", "8f", 0.0962, 0.4388, 0.9158], ["O", "8f", 0.102, 0.323, 0.4198], ["O", "8f", 0.1381, 0.2159, 0.8516]], "relaxed_in": "r²SCAN", "starting_structure": "a calculated one from the Alexandria database"}, "ground_state": {"method": "r²SCAN", "program": "our DFT code", "energy_above_hull_meV_per_atom": 44, "magnetic_order": "none"}, "notes_on_the_results": {"notes": ["VASP then ran HSE06 on four of the defect's structures and on the perfect cell, with the atoms held. Those are the states that were stable in r²SCAN or might become so, and the hybrid hasn't tested any other charge. The valence-band top is the perfect cell's highest level, moved by r²SCAN's step from its k-point to the true top, and the gap of 3.9 eV is HSE06's by our DFT code. These values leave out spin–orbit coupling, which narrows the ground state's gap by 0.09 eV.", "As the Fermi level rises through the gap, the defect's charge goes from +1 to −1. (+1/−1) lies 1.00 eV above the valence-band top and 2.86 eV below the conduction-band bottom. It takes more than one electron at once (negative U), and there the charge 0 lies 0.32 eV higher.", "Counting from the valence-band top, the study from r²SCAN's energies, in the same gap, has (+1/−1) at 0.99 eV.", "At a charge of −1, it has 4 O at 2.50 to 3.00 Å, where Pb had 5 O at 2.29 to 2.73 Å (of which 1 O is now 3.23 Å away), and lies 0.5 Å off the site. At a charge of +1, it has 5 O at 2.19 to 2.40 Å, where Pb had 5 O at 2.29 to 2.73 Å, and lies 0.5 Å off the site.", "The remaining notes are on the crystal's structure and ground state.", "The crystal's relaxation moved far from the starting structure.", "The crystal lies 44 meV per atom above another structure of this formula, a measured one (COD 2107521) in space group P4mm."], "on_the_method": {"known_error": "Only two deep acceptors' levels were checked, which were 0.06 and 0.13 eV deeper than measured."}}, "run_times": {"this_property": ["Our DFT code, r²SCAN single point (20 atoms, 30 k-points): 6 s on 4 vCPUs (AMD EPYC).", "Our DFT code, HSE06 single point with band energies (20 atoms, 16 k-points, bands at 3 k-points): 80 s on 16 vCPUs (Intel Xeon).", "Our DFT code, r²SCAN single point with band energies (20 atoms, 54 k-points, bands at 4 k-points): 16 s on 4 vCPUs (Intel Xeon).", "Our DFT code, r²SCAN DFPT Γ-point phonons, permittivity and Born charges with their ground state (20 atoms, 30 k-points, further k-points of its own for the field's response): 29 s on 16 vCPUs (AMD EPYC).", "pydefect, finite-size charge corrections, 16 runs: 2 to 3 s each on 4 vCPUs (AMD EPYC), summing to 36 s.", "Its runs, timed or not, include those on the perfect crystal, and the semilocal search for the defect's structures."]}}